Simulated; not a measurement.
{"formula": "Sr4SnAt4", "space_group": "C2/m", "property": "Mössbauer parameters", "of": {"nucleus": "119Sn"}, "method": {"name": "r²SCAN+rVV10", "program": "dft", "known_error": "In our tests its isomer shifts missed 27 measured ones by 0.12 mm/s on average, and its splittings were typically a quarter off, and too large for tin(II)."}, "notes": ["The parameters are for atoms at rest. Velocities are for the γ ray of 23.87 keV. The splitting has the sign of eQVzz, for the excited level's tabulated quadrupole moment Q of −132 mb (Stone, IAEA, INDC(NDS)-0833, 2021).", "The isomer shift is against CaSnO₃ or SnO₂, from the density at the nucleus by a straight line that is fitted to the measured shifts of 27 sites. How well it ranks similar crystals hasn't been tested.", "Spin–orbit coupling is left out, which can move the gradients at and beside Sn and At. In our tests it moved some heavy elements' by next to nothing, and Bi's in Bi₂Se₃ by over half.", "Where the asymmetry is near 1, the signs and Vzz's axis say little.", "The remaining notes are on the crystal's structure and ground state.", "Nearly all the compounds of At from which the hull is built are copies of like elements' compounds, so a missing competing phase is likelier than usual.", "Spin–orbit coupling, left out unless a result names it, is strong in At. In our r²SCAN tests it raised four astatides' formation energies by 0.2 eV per At atom, lowered KAtF₄'s by as much, and narrowed the astatides' gaps by up to 0.9 eV."], "caution": "The crystal's structure or ground state is in some doubt; see the notes after the results.", "structure": {"cell": {"a": 15.951, "b": 4.88, "c": 11.686, "beta": 119.26}, "sites": [["Sr", "4i", 0.1825, 0, 0.2838], ["Sr", "4i", 0.4119, 0, 0.089], ["Sn", "2a", 0, 0, 0], ["At", "4i", 0.1903, 0, 0.7874], ["At", "4i", 0.3953, 0, 0.5809]], "relaxed_in": "r²SCAN+rVV10", "starting_structure": "a guess, made by putting other elements into a known structure and scaling its cell"}, "values": {"sites": {"Sn": {"isomer_shift_mm_per_s": 1.86, "quadrupole_splitting_mm_per_s": 0.31, "Vzz_1e21_V_per_m2": -3.4, "asymmetry": 0.82, "Vzz_axis": "along b"}}}, "ground_state": {"method": "r²SCAN+rVV10", "program": "dft", "energy_above_hull_meV_per_atom": 0, "magnetic_order": "none"}, "notes_on_the_results": {"notes": ["By Löwdin's projections, Sn's valence shell holds 1.33 s and 3.57 p electrons, of which the p orbital along the axis of Vzz holds 1.18 electrons, and the two across it 1.20 each on average. These counts move charge from anions to cations, so they compare only between sites with like neighbours, and to about 0.03 electron. In our tests an imbalance of under 0.2 electron followed the gradient poorly. In a few test crystals an s electron was worth about +3.6 mm/s of shift, and a p electron −0.4.", "The remaining notes are on the crystal's structure and ground state.", "At its size, the gap in r²SCAN+rVV10 is typically 20 to 40% too narrow, by our tests, and can be under half the real one."]}, "run_times": {"this_property": ["r²SCAN+rVV10 single point with electric field gradients (9 atoms, 108 k-points): 20 s on 16 vCPUs (Intel Xeon).", "r²SCAN+rVV10 single point (9 atoms, 108 k-points): 32 s on 16 vCPUs (Intel Xeon).", "Together these used 14 vCPU-minutes."]}}